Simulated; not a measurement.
{"formula": "BaSc2Bi2S", "space_group": "P4/mmm", "property": "surface energy and work function", "of": {"face": "(1 0 1)", "termination": "half a plane of ScS, with Bi at 0.94 Å beneath it as cut"}, "method": {"name": "r²SCAN+rVV10 on a slab", "program": "dft", "known_error": "In our r²SCAN tests, work functions were 0.2 eV too low on average and up to 0.7 (37 faces of 16 crystals), and five elements' mean surface energies within 21% of measurement; compounds' are untested."}, "notes": ["The surface stress is rough: in our test on one face of a metal, it went from 0.8 to 1.9 N/m with the mesh and the thickness.", "The cut leaves half of one plane on each side, and a face that ends in a whole plane can have very different values.", "The cut breaks 9.4 Ba–Bi (3.85 Å), 4.7 Sc–Bi (3.11 Å), 4.7 Sc–Sc (3.47 Å), 2.3 Ba–S (3.59 Å), 2.3 Bi–Bi (3.35 Å) and 2.3 Sc–S (2.45 Å) bonds per nm², for the two new faces together.", "The slab is bare and stoichiometric. A learned potential (PET-OMat) chose its cut and starting positions, from which r²SCAN+rVV10 relaxed it. A reconstruction may have been missed, and no other thickness was tried.", "The values leave out spin–orbit coupling."], "structure": {"cell": {"a": 4.905, "c": 7.188}, "sites": [["Ba", "1a", 0, 0, 0], ["Sc", "2e", 0, 0.5, 0.5], ["Bi", "2h", 0.5, 0.5, 0.233], ["S", "1b", 0, 0, 0.5]], "relaxed_in": "r²SCAN+rVV10", "starting_structure": "a calculated one from the Alexandria database", "slab": {"atoms": 48, "thickness_A": 16.2, "surface_cell": {"a": 4.91, "b": 17.41, "gamma": 90.0}}}, "values": {"surface_energy_J_per_m2": 0.64, "work_function_eV": 3.56, "tensile_surface_stress_averaged_over_directions_N_per_m": 1.3, "outer_atoms_move_out_from_slab_middle_A": {"Sc": -0.32, "S": -0.05}}, "ground_state": {"method": "r²SCAN+rVV10", "program": "dft", "energy_above_hull_meV_per_atom": 11, "magnetic_order": "none"}, "notes_on_the_results": {"notes": ["Another cut of this face gives 0.65 J/m², as the mean of its two sides."]}, "run_times": {"this_property": ["The learned potential PET-OMat, first guess at the structure, which DFT may not use (6 atoms): 5 s on 4 vCPUs (AMD EPYC).", "The learned potential PET-OMat, screening and relaxations of candidate slabs, 3 runs (at most 112 atoms): from 59 s (1 face) to 2.7 min (12 faces) on 16 vCPUs (AMD EPYC), summing to 4.8 min.", "r²SCAN+rVV10 relaxation in a fixed cell, 5 runs (cell with vacuum): from 23 s (36 atoms, 24 k-points, 5 steps) to 3.3 min (48 atoms, 24 k-points, 7 steps) on 16 vCPUs, summing to 8.4 min.", "r²SCAN+rVV10 single point, 9 runs: from 8 s (6 atoms, 1,344 k-points) to 2.0 min (36 atoms, 48 k-points, cell with vacuum) on 16 vCPUs, summing to 8.1 min.", "Together these used 5.7 vCPU-hours.", "These runs were for 5 cuts of its faces together."]}}